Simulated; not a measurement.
{"formula": "La4In2S", "space_group": "C2/m", "property": "orbital make-up of the electronic states", "method": {"name": "r²SCAN, with Löwdin's projections of the states", "program": "our DFT code", "known_error": "In our tests on 61 crystals, our DFT code and VASP agreed within 0.05 eV on a centre and 1 point on a share nine times in ten, but another choice of orbitals often changes a share by 10 to 60% of itself, and typically moves a centre by 0.1 eV, or by 0.3 for an early metal's d and 0.7 for a metal's p."}, "notes": ["Our DFT code projects the states on free atoms' orbitals, made orthogonal by Löwdin's method, and our own script averages over energy, so counts and shares are approximate.", "A shell's centre is the mean energy of the middle 80% of its filled states, over all its element's atoms, and its marks are the means around their 10% and 90% points. Its count includes its share of the bonds, so a formally empty shell has one too.", "Energies are from the Fermi level, and states are counted down to −12 eV, or −17 for La 5d, In 5s, In 5p and S 3p. A shell may have gaps between its marks, so its centre is a mean and needn't be a level. Weight in a distant band can pull a mark far out, and the centre too.", "Densities of states are of both spins, and are converged to about 5%, except beside narrow peaks and in dips. Those at the Fermi level are averaged over about 0.1 eV, so beside a steep edge they take in its tail.", "The rest of the states lies in shells that aren't named, such as most elements' outer s, or in no orbital, as between the atoms. Most metals' empty p shells aren't projected on, so their neighbours' counts and shares take in part of that weight.", "The d shell of La is wide enough to take in part of the neighbours' states, so its weight in the filled states and at the Fermi level can be too high.", "The f shell of La is empty in the free atom, so its count is mixed in from other states, and its weight in the filled states and at the Fermi level depends much on the projection.", "These states are calculated without spin–orbit coupling, which would split In 5p.", "The remaining notes are on the crystal's structure and ground state.", "r²SCAN can give a metal moments that are too large, or that the real one lacks, and can choose the wrong order."], "structure": {"cell": {"a": 13.258, "b": 4.439, "c": 9.289, "beta": 124.08}, "sites": [["La", "4i", 0.093, 0, 0.3708], ["La", "4i", 0.334, 0, 0.9198], ["In", "4i", 0.3812, 0, 0.3286], ["S", "2a", 0, 0, 0]], "relaxed_in": "r²SCAN", "starting_structure": "a calculated one from the Alexandria database"}, "values": {"filled_shells": {"La 5d": {"electrons_per_atom": 2.0, "centre_eV": -1.62, "lower_mark_eV": -5.3, "upper_mark_eV": -0.2}, "La 4f": {"electrons_per_atom": 0.1, "centre_eV": -1.46, "lower_mark_eV": -4.5, "upper_mark_eV": -0.1}, "In 5s": {"electrons_per_atom": 1.2, "centre_eV": -5.17, "lower_mark_eV": -6.3, "upper_mark_eV": -3.8}, "In 5p": {"electrons_per_atom": 2.2, "centre_eV": -1.13, "lower_mark_eV": -3.3, "upper_mark_eV": -0.3}, "S 3p": {"electrons_per_atom": 4.4, "centre_eV": -4.44, "lower_mark_eV": -4.8, "upper_mark_eV": -3.8}}, "states_at_the_fermi_level_per_eV_per_atom": 0.8, "mean_states_per_eV_per_atom_in_ranges_from_the_fermi_level": {"−1.5 to 0 eV": 0.94, "−0.3 to 0 eV": 0.83, "0 to 0.3 eV": 0.76, "0 to 1.5 eV": 1.03}, "shares_at_the_fermi_level_percent": {"La 5d": 67, "In 5p": 20, "La 4f": 6, "S 3p": 1, "the rest": 5}, "states_at_the_fermi_level_per_eV_per_atom_of_its_element": {"La 5d": 0.94, "La 4f": 0.091, "In 5s": 0.013, "In 5p": 0.56, "S 3p": 0.043}}, "ground_state": {"method": "r²SCAN", "program": "our DFT code", "energy_above_hull_meV_per_atom": 55, "magnetic_order": "antiferromagnetic"}, "notes_on_the_results": {"notes": ["Within 1.5 eV of the Fermi level the density of states, per eV and atom and averaged over about 0.1 eV, is highest (2.16) at the upper end of that range. Within 1.5 eV of the Fermi level it is lowest (0.55) at the lower end of that range."]}, "run_times": {"this_property": ["Our DFT code, r²SCAN single point with density of states (14 atoms, 243 k-points, 1,280-point k-mesh for the density of states, spin-polarised): 1.9 min on 16 vCPUs (AMD EPYC)."]}}